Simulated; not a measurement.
{"subject": "Diffusion of Cl in place of Rh, with one Rh vacancy, along the Σ3 (112)[1-10] symmetric tilt boundary of RhAl (CsCl type)", "series": ["Vacancies, alone or with a guest, diffusing along the Σ3 (112)[1-10] symmetric tilt boundary of RhAl (CsCl type), in which the moving element changes", "Diffusion of Cl in place of Rh, with one Rh vacancy, along grain boundaries of RhAl (CsCl type), in which the boundary changes"], "method": "Plane-wave PAW r²SCAN, at a cutoff of 450 eV, with no spin–orbit coupling, zero-point energy, tunnelling or entropy. The periodic cell has 192 sites and one defect, 9.9 Å from its images. Its size is fixed, as are the atoms at its second boundary, 14.8 Å away. The perfect crystal's cell has 128 sites, and meshes that are about as dense. The perfect crystal's lowest form was also relaxed in r²SCAN in a cell of 432 sites. That changes its lowest energy by -0.25 eV in r²SCAN, and the segregation energies count from there. PBEsol and RPBE take r²SCAN's change. The perfect crystal's barriers are still the smaller cell's. A learned potential proposed the defect's forms and the hops between them, some of several atoms at once, within about 4.5 Å of the boundary. An optimiser of ours then relaxed on r²SCAN's forces the forms that might be lowest, and the forms and saddles of the lowest routes, aiming at 0.03 eV/Å, on 4 k-points and with a Gaussian smearing of 0.25 eV. Those runs had no spin. It passed by those of the host's hops that the potential, corrected by the case's DFT results, put about 0.3 eV or more under their route's top. Hops in which atoms pass from site to site in a ring round the cell, or that take an antisite about half its width from the rest of the defect, were left out. Each relaxed hop was traced from end to end, in steps that move no atom by more than about 1 Å, so a short one may have no points but its ends and its top. No frequencies were calculated. Each energy is a single point on 22 k-points, with a search for lower electronic states, extrapolated from a smearing of 0.15 eV. There the program solves a few k-points and interpolates to the rest, and the search's trials take a coarser mesh. The other methods are such single points on r²SCAN's deciding structures, on 22 k-points, scaled to their own volume of RhAl: PBEsol (390 eV, lengths × 0.9977) and RPBE (390 eV, lengths × 1.0142). Lengths, charges and moments are r²SCAN's. A route is a chain of hops that carries Cl on without end, at least partly along the named direction, and its migration barrier is its highest point over that defect's lowest form. A guest and its vacancy or extra atom travel together, within about half the cell's width, so routes on which they part are left out. Of the host's atoms only Rh was sent from site to site, so forms and routes with antisites weren't sought, though any that turned up count. They could raise or lower the barrier. Each migration barrier counts from the lowest state in its own cell, so where the boundary binds the mover it can have a higher one than the crystal and still carry more.", "known_errors": "In random cases without a gap, a second search, twice as hard and on another potential, changed the easiest direction's value by 0.03 eV on average (2% of the mean value), and by over 0.1 eV in 4 of 32, and the other direction's by 0.02 eV on average (1% of the mean value), and by over 0.1 eV in 3 of 32. In tests, mostly of metals' grain boundaries, a new search in a cell of about twice the area changed the easiest direction's value by 0.15 eV on average (8% of the mean value), and by over 0.1 eV in 7 of 12, and the other direction's by 0.13 eV on average (6% of the mean value), and by over 0.1 eV in 3 of 11. One ordered boundary or interface at 0 K isn't a real one, which is more disordered and has many routes. ", "lab_check": "Too few measurements could be compared to pass or fail our migration barriers in conducting compounds. The mean error of r²SCAN was 1.56 eV for 3 loosely measured activation energies of guests in films of TiN (205% of their size, with all of ours too high). Such measurements disagree widely, and a film may have open gaps between its grains.", "clean_boundary": {"method": "r²SCAN", "crystal": "CsCl type", "sigma": 3, "disorientation_deg": 60.0, "energy_J_m2": 0.646, "excess_volume_A": 0.18, "work_of_separation_J_m2": 3.93, "roomiest_hole_radius_A": 1.9, "roomiest_hole_radius_in_the_bulk_A": 1.67, "repeat_in_coincidence_cells": 1, "found_by": "A search of 1,212 trials on interatomic potentials, ranked by the learned PET-MAD, varied the grains' slide, the boundary's number of atoms and its repeat, at the crystal's composition. r²SCAN relaxed the lowest candidates, and this is the lowest of those that ended soundly, or the simplest that ties with it."}, "doubts": ["Some of these results are doubtful; see the notes after them."], "in_the_perfect_crystal": [{"defect": "Cl in place of Rh, with one Rh vacancy", "searched": {"PET-MAD": {"starts": 22, "forms": 7, "paths": 35}, "r²SCAN": {"forms": 2, "paths": 3}}, "forms": [{"form": "A", "Cl": {"neighbours_A": {"Al": [2.31, 2.31, 2.31, 2.31]}, "next_atom_beyond_those_A": 3.15, "Voronoi_volume_A3": 15.7, "from_the_nearest_Rh_site_A": 0.94, "Bader_charge_e": -1.22}, "emptiest_Rh_site_before_it_was_emptied": {"neighbours_A": {"Al": [2.58, 2.58, 2.58, 2.58, 2.58, 2.58, 2.58, 2.58], "Rh": [2.98, 2.98, 2.98, 2.98, 2.98, 2.98]}, "next_atom_beyond_those_A": 4.21, "Voronoi_volume_A3": 13.2}, "nearest_atom_to_that_site_now_A": 2.04, "Cl_to_that_A": 2.04, "over_the_lowest_form_eV": {"r²SCAN": 0.0}}, {"form": "B", "Cl": {"neighbours_A": {"Al": [2.33, 2.4, 2.41, 2.61], "Rh": [2.47]}, "next_atom_beyond_those_A": 2.87, "Voronoi_volume_A3": 13.9, "from_the_nearest_Rh_site_A": 0.6, "Bader_charge_e": -1.1}, "emptiest_Rh_site_before_it_was_emptied": {"neighbours_A": {"Al": [2.58, 2.58, 2.58, 2.58, 2.58, 2.58, 2.58, 2.58], "Rh": [2.98, 2.98, 2.98, 2.98, 2.98, 2.98]}, "next_atom_beyond_those_A": 4.21, "Voronoi_volume_A3": 13.2}, "nearest_atom_to_that_site_now_A": 2.28, "Cl_to_that_A": 4.37, "over_the_lowest_form_eV": {"r²SCAN": 1.25}}], "main_hops": [{"hop": 1, "between_forms": ["A", "B"], "atoms_that_move_A": [["Rh", 3.03], ["Cl", 1.18]], "Cl_at_the_top": {"neighbours_A": {"Al": [2.26, 2.27, 2.43, 2.44], "Rh": [2.42]}, "next_atom_beyond_those_A": 3.17, "Voronoi_volume_A3": 14.8, "Bader_charge_e": -1.1}, "top_over_its_two_ends_eV": {"r²SCAN": [3.82, 2.56]}, "top_over_the_lowest_form_eV": {"r²SCAN": 3.82}}], "lowest_route_in_any_direction": {"hops_in_a_repeat": 4, "repeat_A": 2.98, "highest_hop": 1, "migration_barrier_eV": {"r²SCAN": 3.82, "PBEsol": 3.71, "RPBE": 3.39}}}], "at_the_boundary": [{"defect": "Cl in place of Rh, with one Rh vacancy", "searched": {"PET-MAD": {"starts": 76, "forms": 75, "paths": 448}, "r²SCAN": {"forms": 24, "paths": 19, "further_tops_looked_at": 13}}, "forms": [{"form": "A", "Cl": {"height_A": 0.0, "neighbours_A": {"Al": [2.42, 2.5]}, "next_atom_beyond_those_A": 2.81, "Voronoi_volume_A3": 18.1, "from_the_nearest_Rh_site_A": 1.37, "Bader_charge_e": -0.96}, "emptiest_Rh_site_before_it_was_emptied": {"height_A": 1.37, "neighbours_A": {"Al": [2.5, 2.53, 2.53, 2.56, 2.6, 2.66, 2.66], "Rh": [2.75, 2.95, 2.95, 2.97, 3.03, 3.03]}, "next_atom_beyond_those_A": 3.73, "Voronoi_volume_A3": 13.7}, "nearest_atom_to_that_site_now_A": 1.38, "Cl_to_that_A": 1.38, "over_the_lowest_form_eV": {"r²SCAN": 0.0}}, {"form": "B", "Cl": {"height_A": 0.31, "neighbours_A": {"Al": [2.33, 2.4, 2.52, 2.66], "Rh": [2.34]}, "next_atom_beyond_those_A": 3.02, "Voronoi_volume_A3": 17.5, "from_the_nearest_Rh_site_A": 1.3, "Bader_charge_e": -1.06}, "emptiest_Rh_site_before_it_was_emptied": {"height_A": 1.37, "neighbours_A": {"Al": [2.5, 2.53, 2.53, 2.56, 2.6, 2.66, 2.66], "Rh": [2.75, 2.95, 2.95, 2.97, 3.03, 3.03]}, "next_atom_beyond_those_A": 3.73, "Voronoi_volume_A3": 13.7}, "nearest_atom_to_that_site_now_A": 1.8, "Cl_to_that_A": 1.8, "over_the_lowest_form_eV": {"r²SCAN": 1.22}}, {"form": "C", "Cl": {"height_A": 0.79, "neighbours_A": {"Rh": [2.3], "Al": [2.34, 2.46]}, "next_atom_beyond_those_A": 2.75, "Voronoi_volume_A3": 14.9, "from_the_nearest_Rh_site_A": 0.73, "Bader_charge_e": -0.96}, "emptiest_Rh_site_before_it_was_emptied": {"height_A": 1.37, "neighbours_A": {"Al": [2.5, 2.53, 2.53, 2.56, 2.6, 2.66, 2.66], "Rh": [2.75, 2.95, 2.95, 2.97, 3.03, 3.03]}, "next_atom_beyond_those_A": 3.73, "Voronoi_volume_A3": 13.7}, "nearest_atom_to_that_site_now_A": 2.4, "Cl_to_that_A": 4.53, "over_the_lowest_form_eV": {"r²SCAN": 1.27}}, {"form": "D", "Cl": {"height_A": 0.79, "neighbours_A": {"Rh": [2.3], "Al": [2.37, 2.46, 2.7, 2.83]}, "next_atom_beyond_those_A": 2.95, "Voronoi_volume_A3": 14.9, "from_the_nearest_Rh_site_A": 0.71, "Bader_charge_e": -0.97}, "emptiest_Rh_site_before_it_was_emptied": {"height_A": 2.51, "neighbours_A": {"Al": [2.56, 2.56, 2.57, 2.57, 2.59, 2.59, 2.59, 2.65], "Rh": [2.95, 2.95, 2.98, 2.98, 3.0, 3.05]}, "next_atom_beyond_those_A": 4.19, "Voronoi_volume_A3": 13.3}, "nearest_atom_to_that_site_now_A": 2.41, "Cl_to_that_A": 5.34, "over_the_lowest_form_eV": {"r²SCAN": 1.72}}, {"form": "E", "Cl": {"height_A": 0.82, "neighbours_A": {"Al": [2.25, 2.31], "Rh": [2.38]}, "next_atom_beyond_those_A": 2.69, "Voronoi_volume_A3": 15.1, "from_the_nearest_Rh_site_A": 0.98, "Bader_charge_e": -1.02}, "emptiest_Rh_site_before_it_was_emptied": {"height_A": 0.0, "neighbours_A": {"Al": [2.57, 2.59, 2.62, 2.62, 2.64, 2.64, 2.64, 2.64], "Rh": [3.03, 3.03, 3.03, 3.03, 3.05, 3.05]}, "next_atom_beyond_those_A": 4.21, "Voronoi_volume_A3": 14.0}, "nearest_atom_to_that_site_now_A": 2.42, "Cl_to_that_A": 3.34, "over_the_lowest_form_eV": {"r²SCAN": 2.4}}], "main_hops": [{"hop": 1, "between_forms": ["B", "C"], "atoms_that_move_A": [["Rh", 3.14], ["Cl", 1.96]], "Cl_at_the_top": {"height_A": 0.36, "neighbours_A": {"Al": [2.27, 2.59, 2.61, 2.71], "Rh": [2.31, 2.34]}, "next_atom_beyond_those_A": 3.15, "Voronoi_volume_A3": 15.9, "Bader_charge_e": -0.95}, "top_over_its_two_ends_eV": {"r²SCAN": [2.48, 2.43]}, "top_over_the_lowest_form_eV": {"r²SCAN": 3.7}}, {"hop": 2, "between_forms": ["B", "D"], "atoms_that_move_A": [["Rh", 2.97], ["Cl", 1.63]], "Cl_at_the_top": {"height_A": 0.73, "neighbours_A": {"Al": [2.27, 2.53, 2.61], "Rh": [2.33]}, "next_atom_beyond_those_A": 2.95, "Voronoi_volume_A3": 16.2, "Bader_charge_e": -0.98}, "top_over_its_two_ends_eV": {"r²SCAN": [2.95, 2.45]}, "top_over_the_lowest_form_eV": {"r²SCAN": 4.17}}, {"hop": 3, "between_forms": ["C", "one that isn't listed"], "atoms_that_move_A": [["Rh", 2.96]], "Rh_at_the_top": {"height_A": 2.53, "neighbours_A": {"Al": [2.32, 2.35, 2.35, 2.39]}, "next_atom_beyond_those_A": 3.14, "Voronoi_volume_A3": 17.2, "Bader_charge_e": -1.62}, "top_over_the_lowest_form_eV": {"r²SCAN": 4.55}}, {"hop": 4, "between_forms": ["E", "C"], "atoms_that_move_A": [["Rh", 3.12]], "Rh_at_the_top": {"height_A": 0.76, "neighbours_A": {"Al": [2.26, 2.33, 2.47, 2.69], "Rh": [2.66]}, "next_atom_beyond_those_A": 3.19, "Voronoi_volume_A3": 17.4, "Bader_charge_e": -1.7}, "top_over_its_two_ends_eV": {"r²SCAN": [2.16, 3.29]}, "top_over_the_lowest_form_eV": {"r²SCAN": 4.56}}], "lowest_route_along_[1-10]": {"hops_in_a_repeat": 5, "repeat_A": {"[1-10]": 4.21, "[11-1]": 0.0}, "highest_hop": 1, "migration_barrier_eV": {"r²SCAN": 3.7, "PBEsol": 3.65, "RPBE": 3.43}}, "lowest_route_along_[11-1]": {"hops_in_a_repeat": 13, "repeat_A": {"[1-10]": 0.0, "[11-1]": 5.16}, "highest_hop": 4, "migration_barrier_eV": {"r²SCAN": 4.56, "PBEsol": 4.48, "RPBE": 4.12}}}], "result": {"in the perfect crystal": {"migration_barrier_eV": {"r²SCAN": 3.82, "PBEsol": 3.71, "RPBE": 3.39}}, "along [1-10]": {"migration_barrier_eV": {"r²SCAN": 3.7, "PBEsol": 3.65, "RPBE": 3.43}}, "along [11-1]": {"migration_barrier_eV": {"r²SCAN": 4.56, "PBEsol": 4.48, "RPBE": 4.12}}, "segregation_energy_eV_negative_if_bound": {"r²SCAN": -1.66, "PBEsol": -1.59, "RPBE": -1.49}, "easiest_top_over_the_lowest_state_in_the_perfect_crystal_eV": {"r²SCAN": 2.04, "PBEsol": 2.06, "RPBE": 1.93}, "easiest_direction_less_the_perfect_crystal_eV": {"r²SCAN": -0.11, "PBEsol": -0.06, "RPBE": 0.04}, "agreement": "In r²SCAN and PBEsol the migration barrier is lower along the boundary. In RPBE the difference is within 0.05 eV of zero. They span 0.15 eV, or 136% of the largest.", "with_the_segregation_energy_counted": {"about": "That difference plus the segregation energy is the change in the activation energy of the flux that this defect carries, while it's dilute and in equilibrium with the perfect crystal. A strongly bound one soon fills its sites, and then gains less. Another defect may carry more.", "easiest_direction_less_the_perfect_crystal_eV": {"r²SCAN": -1.77, "PBEsol": -1.65, "RPBE": -1.46}, "agreement": "The methods agree on the sign. In r²SCAN, PBEsol and RPBE that flux has a lower activation energy along the boundary. They span 0.31 eV, or 18% of the largest."}, "log10_rates": {"about": "The common logarithm of (kT/h) exp(−E/kT), per second, with that migration barrier as E. The prefactor is assumed, and entropies and correlation are left out, so it may be off by a few powers of ten. It's for a defect that is already there.", "at_100_C": {"easiest direction": {"r²SCAN": -37.1, "PBEsol": -36.4, "RPBE": -33.4, "spread": 3.7}, "perfect crystal": {"r²SCAN": -38.7, "PBEsol": -37.2, "RPBE": -32.9, "spread": 5.8}}, "at_400_C": {"easiest direction": {"r²SCAN": -14.6, "PBEsol": -14.2, "RPBE": -12.5, "spread": 2.1}, "perfect crystal": {"r²SCAN": -15.5, "PBEsol": -14.6, "RPBE": -12.2, "spread": 3.3}}}}, "structures": {"of": "Cl in place of Rh, with one Rh vacancy, at the boundary, relaxed in r²SCAN", "cell_A": [[8.4246, 5.159, 0.0], [-8.4246, 5.159, 0.0], [0.0, 0.0, 29.5467]], "boundary_at_z_A": 14.77, "symbols": "Al Al Al Al Al Al Al Al Al Al Al Al Rh Rh Rh Rh Rh Rh Rh Rh Rh Rh Rh Rh Al Al Al Al Al Al Al Al Al Al Al Al Al Al Al Al Al Al Al Al Al Al Al Al Al Al Al Al Al Al Al Al Al Al Al Al Al Al Al Al Al Al Al Al Al Al Al Al Al Al Al Al Al Al Al Al Al Al Al Al Al Al Al Al Al Al Al Al Al Al Al Al Al Al Al Al Al Al Al Al Al Al Al Al Rh Rh Rh Rh Rh Rh Rh Rh Rh Rh Rh Rh Rh Rh Rh Rh Rh Rh Rh Rh Rh Rh Rh Rh Rh Rh Rh Rh Rh Rh Rh Rh Rh Rh Rh Rh Rh Rh Rh Rh Rh Rh Rh Rh Rh Rh Rh Rh Rh Rh Rh Rh Rh Rh Rh Rh Rh Rh Rh Rh Rh Rh Rh Rh Rh Rh Rh Rh Rh Rh Rh Rh Rh Rh Rh Rh Rh Rh Rh Rh Rh Rh Cl", "lowest_form_A": [[-2.11, 5.2, 0.0], [-4.21, 6.93, 1.34], [-4.21, 6.93, 28.21], [2.11, 0.04, 0.0], [0.0, 1.77, 1.34], [0.0, 1.77, 28.21], [2.11, 5.2, 0.0], [0.0, 6.93, 1.34], [0.0, 6.93, 28.21], [6.32, 5.2, 0.0], [4.21, 6.93, 1.34], [4.21, 6.93, 28.21], [-2.11, 7.79, 0.0], [-4.21, 9.49, 1.37], [-4.21, 9.49, 28.17], [2.11, 2.63, 0.0], [0.0, 4.33, 1.37], [0.0, 4.33, 28.17], [2.11, 7.79, 0.0], [0.0, 9.49, 1.37], [0.0, 9.49, 28.17], [6.32, 7.79, 0.0], [4.21, 9.49, 1.37], [4.21, 9.49, 28.17], [-2.1, 8.62, 2.48], [-4.21, 5.18, 3.73], [-2.1, 6.89, 4.95], [-4.21, 8.61, 6.17], [-2.11, 5.16, 7.39], [-4.21, 6.87, 8.61], [-2.11, 8.59, 9.83], [-4.21, 10.32, 11.04], [-2.13, 6.84, 12.29], [-4.21, 8.62, 13.43], [-2.1, 10.31, 14.77], [-4.21, 8.62, 16.11], [-2.13, 6.84, 17.25], [-4.21, 10.32, 18.51], [-2.11, 8.59, 19.72], [-4.21, 6.88, 20.93], [-2.11, 5.16, 22.15], [-4.21, 8.61, 23.37], [-2.1, 6.89, 24.6], [-4.21, 5.18, 25.82], [-2.1, 8.62, 27.06], [2.11, 3.46, 2.48], [0.0, 0.02, 3.73], [2.11, 1.73, 4.95], [0.0, 3.45, 6.18], [2.12, 0.0, 7.4], [0.02, 1.71, 8.6], [2.12, 3.43, 9.83], [0.01, 5.14, 11.04], [2.15, 1.68, 12.31], [-0.01, 3.4, 13.4], [2.11, 5.16, 14.77], [-0.01, 3.4, 16.14], [2.15, 1.68, 17.24], [0.01, 5.14, 18.51], [2.12, 3.43, 19.72], [0.02, 1.71, 20.95], [2.12, 0.0, 22.15], [0.0, 3.45, 23.37], [2.11, 1.73, 24.6], [0.0, 0.02, 25.82], [2.11, 3.46, 27.07], [2.11, 8.62, 2.48], [0.0, 5.18, 3.73], [2.11, 6.89, 4.94], [0.0, 8.61, 6.18], [2.11, 5.16, 7.38], [-0.0, 6.87, 8.6], [2.11, 8.59, 9.83], [0.01, 10.3, 11.04], [2.11, 6.86, 12.28], [0.02, 8.56, 13.41], [1.94, 10.24, 14.77], [0.02, 8.56, 16.14], [2.11, 6.86, 17.27], [0.01, 10.3, 18.51], [2.11, 8.59, 19.72], [-0.0, 6.87, 20.95], [2.11, 5.16, 22.16], [0.0, 8.61, 23.37], [2.11, 6.89, 24.6], [0.0, 5.18, 25.82], [2.11, 8.62, 27.06], [6.32, 8.62, 2.48], [4.21, 5.18, 3.73], [6.32, 6.89, 4.94], [4.22, 8.61, 6.18], [6.32, 5.16, 7.38], [4.22, 6.88, 8.6], [6.33, 8.59, 9.82], [4.22, 10.34, 11.16], [6.33, 6.86, 12.28], [4.22, 8.56, 13.4], [6.51, 10.22, 14.77], [4.22, 8.56, 16.15], [6.33, 6.86, 17.27], [4.22, 10.34, 18.39], [6.33, 8.59, 19.72], [4.22, 6.88, 20.95], [6.32, 5.16, 22.16], [4.22, 8.61, 23.36], [6.32, 6.89, 24.6], [4.22, 5.18, 25.82], [6.32, 8.62, 27.06], [-2.11, 6.05, 2.51], [-4.21, 7.75, 3.78], [-2.1, 9.47, 4.96], [-4.21, 6.02, 6.18], [-2.1, 7.74, 7.39], [-4.21, 9.47, 8.59], [-2.12, 6.0, 9.83], [-4.21, 7.74, 11.03], [-2.1, 9.42, 12.27], [-1.96, 7.76, 14.77], [-2.1, 9.43, 17.28], [-4.21, 7.74, 18.52], [-2.12, 6.0, 19.72], [-4.21, 9.47, 20.96], [-2.1, 7.74, 22.16], [-4.21, 6.02, 23.37], [-2.1, 9.47, 24.59], [-4.21, 7.75, 25.77], [-2.11, 6.05, 27.04], [2.11, 0.9, 2.51], [0.0, 2.59, 3.78], [2.11, 4.31, 4.96], [0.01, 0.86, 6.18], [2.11, 2.58, 7.39], [0.01, 4.3, 8.6], [2.13, 0.84, 9.83], [0.03, 2.55, 10.98], [2.11, 4.27, 12.26], [0.0, 0.85, 13.38], [1.96, 2.61, 14.77], [0.0, 0.85, 16.16], [2.11, 4.27, 17.28], [0.03, 2.56, 18.57], [2.13, 0.84, 19.72], [0.01, 4.3, 20.95], [2.11, 2.58, 22.16], [0.01, 0.86, 23.37], [2.11, 4.31, 24.59], [0.0, 2.59, 25.77], [2.11, 0.9, 27.04], [2.11, 6.05, 2.51], [0.0, 7.75, 3.78], [2.11, 9.47, 4.96], [0.0, 6.02, 6.18], [2.11, 7.74, 7.38], [0.0, 9.46, 8.6], [2.11, 6.01, 9.81], [-0.01, 7.72, 10.98], [2.11, 9.42, 12.24], [0.01, 6.01, 13.38], [2.17, 7.75, 14.77], [0.0, 6.01, 16.16], [2.1, 9.42, 17.3], [-0.01, 7.72, 18.57], [2.11, 6.01, 19.73], [0.0, 9.46, 20.95], [2.11, 7.74, 22.16], [0.0, 6.02, 23.37], [2.11, 9.47, 24.59], [0.0, 7.75, 25.77], [2.11, 6.05, 27.04], [6.32, 6.05, 2.51], [4.21, 7.75, 3.78], [6.32, 9.47, 4.96], [4.22, 6.02, 6.17], [6.33, 7.74, 7.39], [4.22, 9.46, 8.6], [6.32, 6.01, 9.82], [4.22, 7.74, 10.99], [6.34, 9.42, 12.24], [4.22, 6.02, 13.39], [6.27, 7.74, 14.77], [4.22, 6.02, 16.15], [6.34, 9.42, 17.31], [4.22, 7.74, 18.56], [6.32, 6.01, 19.73], [4.22, 9.46, 20.94], [6.33, 7.74, 22.16], [4.22, 6.02, 23.38], [6.32, 9.47, 24.59], [4.21, 7.75, 25.77], [6.32, 6.05, 27.04], [-4.15, 5.99, 14.77]], "top_of_the_easiest_route_A": [[-2.11, 5.2, 0.0], [-4.21, 6.93, 1.34], [-4.21, 6.93, 28.21], [2.11, 0.04, 0.0], [0.0, 1.77, 1.34], [0.0, 1.77, 28.21], [2.11, 5.2, 0.0], [0.0, 6.93, 1.34], [0.0, 6.93, 28.21], [6.32, 5.2, 0.0], [4.21, 6.93, 1.34], [4.21, 6.93, 28.21], [-2.11, 7.79, 0.0], [-4.21, 9.49, 1.37], [-4.21, 9.49, 28.17], [2.11, 2.63, 0.0], [0.0, 4.33, 1.37], [0.0, 4.33, 28.17], [2.11, 7.79, 0.0], [0.0, 9.49, 1.37], [0.0, 9.49, 28.17], [6.32, 7.79, 0.0], [4.21, 9.49, 1.37], [4.21, 9.49, 28.17], [-2.1, 8.62, 2.48], [-4.2, 5.19, 3.72], [-2.09, 6.9, 4.93], [-4.19, 8.63, 6.16], [-2.08, 5.17, 7.35], [-4.18, 6.9, 8.57], [-2.08, 8.63, 9.79], [-4.17, 10.35, 11.01], [-2.12, 6.85, 12.03], [-4.3, 8.72, 13.29], [-2.05, 10.2, 14.76], [-4.33, 8.57, 16.22], [-2.09, 6.81, 17.27], [-4.22, 10.27, 18.53], [-2.12, 8.57, 19.73], [-4.23, 6.85, 20.97], [-2.12, 5.14, 22.18], [-4.22, 8.59, 23.38], [-2.11, 6.87, 24.61], [-4.22, 5.17, 25.83], [-2.11, 8.61, 27.07], [2.11, 3.47, 2.48], [0.01, 0.03, 3.72], [2.12, 1.74, 4.93], [0.02, 3.47, 6.16], [2.13, 0.02, 7.38], [0.04, 1.74, 8.58], [2.13, 3.46, 9.79], [0.02, 5.2, 11.1], [2.2, 1.71, 12.3], [0.04, 3.45, 13.39], [2.08, 5.16, 14.76], [-0.02, 3.32, 16.15], [2.04, 1.67, 17.3], [-0.02, 5.11, 18.55], [2.1, 3.4, 19.75], [-0.02, 1.69, 20.97], [2.09, -0.02, 22.18], [-0.01, 3.43, 23.39], [2.1, 1.71, 24.61], [-0.0, 0.01, 25.83], [2.1, 3.46, 27.07], [2.11, 8.62, 2.48], [0.01, 5.19, 3.72], [2.12, 6.9, 4.93], [0.02, 8.63, 6.16], [2.12, 5.19, 7.38], [0.03, 6.9, 8.59], [2.13, 8.62, 9.81], [0.04, 10.36, 11.01], [2.06, 6.86, 12.33], [0.24, 8.83, 13.34], [2.08, 10.31, 14.8], [-0.04, 8.45, 16.08], [2.12, 6.83, 17.25], [-0.04, 10.26, 18.51], [2.08, 8.56, 19.73], [-0.02, 6.85, 20.96], [2.1, 5.14, 22.17], [-0.01, 8.59, 23.38], [2.1, 6.87, 24.61], [-0.0, 5.17, 25.82], [2.1, 8.61, 27.07], [6.32, 8.62, 2.47], [4.22, 5.19, 3.72], [6.33, 6.9, 4.93], [4.23, 8.62, 6.17], [6.34, 5.19, 7.36], [4.23, 6.9, 8.59], [6.35, 8.61, 9.82], [4.27, 10.36, 11.1], [6.34, 6.86, 12.26], [4.26, 8.58, 13.4], [6.58, 10.06, 14.83], [4.2, 8.5, 16.11], [6.3, 6.8, 17.27], [4.18, 10.25, 18.55], [6.3, 8.56, 19.74], [4.2, 6.85, 20.96], [6.31, 5.14, 22.18], [4.2, 8.59, 23.39], [6.31, 6.87, 24.61], [4.21, 5.17, 25.83], [6.32, 8.61, 27.07], [-2.1, 6.06, 2.5], [-4.2, 7.76, 3.77], [-2.09, 9.48, 4.94], [-4.19, 6.04, 6.16], [-2.08, 7.76, 7.37], [-4.19, 9.5, 8.56], [-2.07, 6.0, 9.75], [-4.18, 7.76, 10.94], [-2.05, 9.43, 12.27], [-4.38, 5.89, 16.22], [-2.14, 9.36, 17.28], [-4.22, 7.69, 18.57], [-2.13, 5.98, 19.75], [-4.22, 9.43, 20.97], [-2.12, 7.72, 22.18], [-4.22, 6.0, 23.38], [-2.11, 9.46, 24.6], [-4.22, 7.74, 25.78], [-2.11, 6.05, 27.04], [2.11, 0.9, 2.5], [0.01, 2.6, 3.77], [2.12, 4.33, 4.95], [0.02, 0.88, 6.16], [2.13, 2.6, 7.37], [0.02, 4.32, 8.58], [2.15, 0.88, 9.8], [0.04, 2.6, 10.97], [2.1, 4.29, 12.22], [0.06, 0.92, 13.37], [1.99, 2.6, 14.82], [-0.04, 0.77, 16.15], [2.09, 4.24, 17.36], [-0.03, 2.53, 18.57], [2.08, 0.82, 19.75], [-0.02, 4.27, 20.97], [2.09, 2.56, 22.18], [-0.01, 0.84, 23.39], [2.1, 4.3, 24.6], [-0.0, 2.58, 25.78], [2.1, 0.89, 27.04], [2.11, 6.06, 2.5], [0.01, 7.76, 3.77], [2.12, 9.48, 4.95], [0.02, 6.04, 6.16], [2.12, 7.76, 7.38], [0.03, 9.5, 8.57], [2.12, 6.03, 9.82], [0.04, 7.76, 10.99], [2.23, 9.48, 12.21], [-1.1, 7.18, 14.13], [2.18, 7.73, 14.76], [0.06, 5.86, 16.2], [2.06, 9.37, 17.32], [-0.02, 7.69, 18.56], [2.09, 5.99, 19.75], [-0.02, 9.43, 20.97], [2.09, 7.72, 22.18], [-0.01, 6.0, 23.38], [2.1, 9.46, 24.6], [-0.01, 7.74, 25.78], [2.1, 6.05, 27.04], [6.32, 6.06, 2.5], [4.22, 7.76, 3.77], [6.33, 9.48, 4.94], [4.23, 6.04, 6.16], [6.34, 7.76, 7.37], [4.24, 9.48, 8.58], [6.35, 6.04, 9.79], [4.24, 7.75, 10.98], [6.37, 9.44, 12.27], [4.22, 6.01, 13.38], [6.32, 7.63, 14.76], [4.22, 5.93, 16.14], [6.28, 9.39, 17.3], [4.2, 7.69, 18.56], [6.3, 5.99, 19.76], [4.19, 9.43, 20.97], [6.3, 7.72, 22.18], [4.2, 6.0, 23.38], [6.31, 9.46, 24.6], [4.21, 7.74, 25.78], [6.32, 6.05, 27.04], [-3.4, 6.95, 14.41]]}, "notes_on_the_results": {"doubts": ["For Cl in place of Rh, with one Rh vacancy, at the boundary: its route along [11-1] passes a form with an atom on another element's site, and such routes weren't sought systematically."]}, "run_times": ["search for forms and paths on the learned potential PET-MAD, 2 runs (191 atoms): 676 to 3,636 s each on 16 vCPUs (AMD EPYC, Intel Xeon).", "r²SCAN relaxations of forms, paths and saddles in the DFT code, 58 runs (127 to 191 atoms): 228 to 3,531 s each on 8 vCPUs (AMD EPYC, AMD EPYC 9755, Intel Xeon).", "search for forms and paths on the learned potential PET-MAD, 16 runs (127 to 191 atoms): 3 to 2,753 s each on 8 vCPUs (AMD EPYC, Intel Xeon).", "r²SCAN single point, with a search for lower electronic states, in the DFT code, 15 runs (127 to 432 atoms): 30 to 132 s each on one H100.", "PBEsol stresses of the perfect crystal, for its lattice, in the DFT code (2 atoms): 10 s on 16 vCPUs (AMD EPYC).", "PBEsol single point, with a search for lower electronic states, in the DFT code, 8 runs (127 to 192 atoms): 21 to 23 s each on one H100.", "RPBE stresses of the perfect crystal, for its lattice, in the DFT code (2 atoms): 8 s on 16 vCPUs (AMD EPYC).", "RPBE single point, with a search for lower electronic states, in the DFT code, 8 runs (127 to 192 atoms): 19 to 26 s each on one H100.", "r²SCAN single point, with a search for lower electronic states, in the DFT code, 2 runs (128 to 192 atoms): 207 to 923 s each on 16 vCPUs (AMD EPYC).", "r²SCAN relaxation (127 atoms): 142 s on 8 vCPUs (Intel Xeon).", "r²SCAN relaxation (431 atoms): 20 s on one H100."]}